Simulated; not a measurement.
{"formula": "TiV4Ir5", "space_group": "Pmma", "property": "orbital make-up of the electronic states", "method": {"name": "r²SCAN, with Löwdin's projections of the states", "program": "our DFT code", "known_error": "In our tests on 61 crystals, our DFT code and VASP agreed within 0.05 eV on a centre and 1 point on a share nine times in ten, but another choice of orbitals often changes a share by 10 to 60% of itself, and typically moves a centre by 0.1 eV, or by 0.3 for an early metal's d and 0.7 for a metal's p."}, "notes": ["Our DFT code projects the states on free atoms' orbitals, made orthogonal by Löwdin's method, and our own script averages over energy, so counts and shares are approximate.", "A shell's centre is the mean energy of the middle 80% of its filled states, over all its element's atoms, and its marks are the means around their 10% and 90% points. Its count includes its share of the bonds, so a formally empty shell has one too.", "Energies are from the Fermi level, and states are counted down to −12 eV, or −17 for Ti 3d and V 3d. A shell may have gaps between its marks, so its centre is a mean and needn't be a level. Weight in a distant band can pull a mark far out, and the centre too.", "Densities of states are of both spins, and are converged to about 5%, except beside narrow peaks and in dips. Those at the Fermi level are averaged over about 0.1 eV, so beside a steep edge they take in its tail.", "The rest of the states lies in shells that aren't named, such as most elements' outer s, or in no orbital, as between the atoms. Most metals' empty p shells aren't projected on, so their neighbours' counts and shares take in part of that weight.", "These states are calculated without spin–orbit coupling, which would split Ir 5d.", "The remaining notes are on the crystal's structure and ground state.", "r²SCAN can give a metal moments that are too large, or that the real one lacks, and can choose the wrong order."], "caution": "The crystal's structure or ground state is in some doubt; see the notes after the results.", "values": {"filled_shells": {"Ti 3d": {"electrons_per_atom": 2.9, "centre_eV": -2.56, "lower_mark_eV": -5.4, "upper_mark_eV": -0.5}, "V 3d": {"electrons_per_atom": 3.9, "centre_eV": -2.35, "lower_mark_eV": -5.3, "upper_mark_eV": -0.4}, "Ir 5d": {"electrons_per_atom": 7.9, "centre_eV": -3.66, "lower_mark_eV": -5.6, "upper_mark_eV": -1.4}}, "states_at_the_fermi_level_per_eV_per_atom": 0.52, "mean_states_per_eV_per_atom_in_ranges_from_the_fermi_level": {"−1.5 to 0 eV": 0.87, "−0.3 to 0 eV": 0.67, "0 to 0.3 eV": 0.54, "0 to 1.5 eV": 1.15}, "shares_at_the_fermi_level_percent": {"V 3d": 61, "Ir 5d": 22, "Ti 3d": 6, "the rest": 11}, "states_at_the_fermi_level_per_eV_per_atom_of_its_element": {"Ti 3d": 0.3, "V 3d": 0.8, "Ir 5d": 0.23}}, "structure": {"cell": {"a": 4.013, "b": 17.713, "c": 7.839}, "sites": [["Ti", "2e", 0.25, 0, 0.1004], ["Ti", "2e", 0.25, 0, 0.6494], ["V", "4k", 0.25, 0.1998, 0.5973], ["V", "4k", 0.25, 0.2006, 0.1553], ["V", "4k", 0.25, 0.3971, 0.1089], ["V", "4k", 0.25, 0.4015, 0.6385], ["Ir", "2f", 0.25, 0.5, 0.3751], ["Ir", "2f", 0.25, 0.5, 0.876], ["Ir", "4k", 0.25, 0.0936, 0.3748], ["Ir", "4k", 0.25, 0.1141, 0.8762], ["Ir", "4k", 0.25, 0.2896, 0.8758], ["Ir", "4k", 0.25, 0.307, 0.3753]], "relaxed_in": "r²SCAN", "starting_structure": "a calculated one from the Alexandria database"}, "ground_state": {"method": "r²SCAN", "program": "our DFT code", "energy_above_hull_meV_per_atom": 50, "magnetic_order": "ferrimagnetic", "kind_of_order_is_decided_in_this_method": false}, "notes_on_the_results": {"notes": ["Within 1.5 eV of the Fermi level the density of states, per eV and atom and averaged over about 0.1 eV, is highest (1.69) at +1.25 eV. Within 1.5 eV of the Fermi level it is lowest (0.52) at +0.05 eV.", "The remaining notes are on the crystal's structure and ground state.", "The crystal's relaxation began in space group P4/mmm with 10 atoms in the primitive cell, and didn't keep that symmetry.", "The magnetic order is undecided, since the lowest states are too close to rank with confidence.", "Against the structure on which the magnetic orders were first compared, the lowest one's relaxation strains the crystal by up to 1.8% and shifts atoms by up to 0.24 Å."]}, "run_times": {"this_property": ["Our DFT code, r²SCAN single point with density of states (40 atoms, 135 k-points, 576-point k-mesh for the density of states, spin-polarised): 12 min on 16 vCPUs (AMD EPYC)."]}}